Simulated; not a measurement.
{"formula": "Ba4RhAsBr2", "space_group": "P2/m", "property": "effective masses", "method": {"name": "r²SCAN+rVV10 without spin–orbit coupling or phonons, as the bare bands' conductivity masses, averaged over each edge's carriers at 300 K", "program": "The DFT code and BoltzTraP2 26.3.1", "known_error": "We have no test on the edges of a gap that may lie between d levels, whose masses depend strongly on the functional."}, "notes": ["A carrier's mass is the harmonic mean over directions.", "The distance to the next band is the least at one k-point, among the states within 0.1 eV of the edge.", "Coordinates of k are in the reciprocal axes of the conventional cell."], "caution": "The crystal's structure or ground state is in some doubt; see the notes after the results.", "structure": {"cell": {"a": 7.987, "b": 4.627, "c": 8.273, "beta": 108.9}, "sites": [["Ba", "2m", 0.2481, 0, 0.7871], ["Ba", "2n", 0.2322, 0.5, 0.2126], ["Rh", "1a", 0, 0, 0], ["As", "1e", 0.5, 0.5, 0], ["Br", "1f", 0, 0.5, 0.5], ["Br", "1g", 0.5, 0, 0.5]], "relaxed_in": "r²SCAN+rVV10", "starting_structure": "a calculated one from the Alexandria database"}, "values": {"electron_mass_mₑ": 0.59, "electron_masses_by_direction_mₑ": {"at 3° from [101]": 0.35, "along b": 0.47, "along [10−1]": 12}, "electron_density_of_states_mass_mₑ": 1.3, "effective_density_of_conduction_states_at_300_K_per_cm3": 3.7e+19, "conduction_bottom_at": "zone-boundary point k = (0.5, 0, 0)", "distance_to_the_next_conduction_band_eV": 0.56, "hole_mass_mₑ": 2.8, "hole_masses_by_direction_mₑ": {"along b": 1.3, "at 19° from a": 4.8, "at 19° from the normal to the ab plane": 9.1}, "hole_density_of_states_mass_mₑ": 3.1, "effective_density_of_valence_states_at_300_K_per_cm3": 1.3e+20, "valence_top_at": "zone-boundary point k = (0, 0.5, 0.5)", "distance_to_the_next_valence_band_eV": 0.19}, "ground_state": {"method": "r²SCAN+rVV10", "program": "dft", "energy_above_hull_meV_per_atom": 1, "magnetic_order": "none"}, "notes_on_the_results": {"notes": ["The remaining notes are on the crystal's structure and ground state.", "In our tests on compounds of Rh, Ir, Pd, Pt or Au with oxygen or a halogen, so narrow a gap in r²SCAN+rVV10 was typically 45 to 65% narrower than HSE06's, which may itself be too wide."]}, "run_times": {"this_property": ["r²SCAN+rVV10 single point with band energies, 5 runs (8 atoms, 32 k-points): from 9 s to 49 s (both of those: bands at 320 k-points) on 16 vCPUs, summing to 1.7 min.", "r²SCAN+rVV10 single point with band energies, 2 runs (8 atoms, 32 k-points): 6 s (bands at 1 k-point) and 13 s (bands at 55 k-points) on 4 vCPUs (Intel Xeon).", "BoltzTraP2, band interpolation and Boltzmann transport (8 atoms, 7 bands, 621 irreducible k-points): 35 s on 4 vCPUs (Intel Xeon).", "Together these used 30 vCPU-minutes."]}}